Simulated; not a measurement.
{"formula": "Sr2CoTaO6", "space_group": "Fm-3m", "property": "surface energy and band edges", "of": {"face": "(1 1 0)", "termination": "half a plane of O, with Sr2CoTaO2 at 1.37 Å beneath it as cut"}, "method": {"name": "r²SCAN+U (U = 2.3 eV on Co) on a slab, with HSE06 for the band edges that are marked so", "program": "dft", "known_error": "In our tests on ten faces, ionisation energies were on average 0.4 eV off in HSE06 and 0.8 in r²SCAN, and up to 1.1 and 1.7 too low (MgO), and seven faces' affinities 0.3 and 0.4 eV off on average, and up to 0.9 and 1.2; the surface energy is untested. No slab in those tests had a U."}, "notes": ["The slab has no spin, so any moment that Co would take up at the face is left out.", "The band edges are the crystal's own, and leave out the face's states in the gap.", "The cut leaves half of one plane on each side, and a face that ends in a whole plane can have very different values.", "The cut breaks 28.1 Sr–O (2.75 Å), 4.7 Co–O (1.92 Å) and 4.7 Ta–O (1.97 Å) bonds per nm², for the two new faces together.", "With a U, the d or f electrons at a face may have several states, and no other was sought.", "The slab is bare and stoichiometric. A learned potential (PET-OMat) chose its cut and starting positions, from which r²SCAN+U relaxed it, with its middle held. A reconstruction may have been missed.", "The values leave out spin–orbit coupling.", "The remaining notes are on the crystal's structure and ground state.", "In a compound of low-spin Fe, Co or Ni without moments, the gap in r²SCAN+U can be too wide as well as too narrow."], "caution": "Some of these results are doubtful; see the notes after them.", "values": {"surface_energy_J_per_m2": 1.8, "ionisation_energy_eV": 6.65, "electron_affinity_eV": 4.05, "ionisation_energy_hse06_eV": 7.46, "electron_affinity_hse06_eV": 3.49, "gap_at_face_eV": 1.44, "filled_surface_states_above_valence_top_eV": 0.99, "empty_surface_states_below_conduction_bottom_eV": 0.17, "tensile_surface_stress_averaged_over_directions_N_per_m": 0.5, "outer_atoms_move_out_from_slab_middle_A": {"O": -0.29}}, "structure": {"cell": {"a": 7.773}, "sites": [["Sr", "8c", 0.25, 0.25, 0.25], ["Co", "4a", 0, 0, 0], ["Ta", "4b", 0.5, 0.5, 0.5], ["O", "24e", 0.2464, 0, 0]], "relaxed_in": "r²SCAN+U (U = 2.3 eV on Co)", "starting_structure": "a calculated one from the Open Quantum Materials Database", "slab": {"atoms": 60, "thickness_A": 16.5, "surface_cell": {"a": 5.5, "b": 7.77, "gamma": 90.0}}}, "ground_state": {"method": "r²SCAN+U", "program": "dft", "energy_above_hull_meV_per_atom": 0, "magnetic_order": "none"}, "notes_on_the_results": {"notes": ["The band edges in HSE06 rest on its gap for the crystal, of 3.97 eV. If this gap lies between the filled and the empty d levels of Co, HSE06 may overstate it, since in pyrite it sets such levels over 1 eV farther apart than GW does (Zhang and Jiang, 2021, Front. Chem. 9, 747972).", "The surface stress isn't converged with thickness: a thinner slab gives 0.0 N/m."]}, "run_times": {"this_property": ["The learned potential PET-OMat, first guess at the structure, which DFT may not use (10 atoms): 10 s on 4 vCPUs (AMD EPYC).", "The learned potential PET-OMat, screening and relaxations of candidate slabs, 4 runs (at most 128 atoms): from 52 s (1 face) to 6.6 min (8 faces) on 16 vCPUs (AMD EPYC), summing to 11 min.", "r²SCAN+U single point, 9 runs: from 9 s (10 atoms, 112 k-points) to 87 s (40 atoms, 12 k-points, cell with vacuum) on 4 vCPUs (AMD EPYC), summing to 5.3 min.", "r²SCAN+U single point, 4 runs (cell with vacuum): from 26 s (60 atoms, 6 k-points) to 97 s (100 atoms, 12 k-points) on 16 vCPUs (AMD EPYC), summing to 3.4 min.", "r²SCAN+U relaxation in a fixed cell (30 atoms, 9 k-points, cell with vacuum, 6 steps): 36 s on 4 vCPUs (AMD EPYC).", "r²SCAN+U relaxation in a fixed cell, 5 runs (cell with vacuum): from 23 s (50 atoms, 9 k-points, 5 steps) to 2.0 min (100 atoms, 6 k-points, 7 steps) on 16 vCPUs (AMD EPYC), summing to 4.8 min.", "r²SCAN+U single point with band energies, 3 runs (cell with vacuum): from 40 s (50 atoms, 16 k-points, bands at 17 k-points) to 3.1 min (100 atoms, 12 k-points, bands at 22 k-points) on 16 vCPUs (AMD EPYC), summing to 5.2 min.", "r²SCAN+U single point with band energies, 2 runs (10 atoms, bands at 1 k-point): 5 s (4×4×4 k-mesh) and 6 s (5×5×5 k-mesh) on 4 vCPUs (AMD EPYC).", "HSE06 single point with band energies (10 atoms, 5×5×5 k-mesh, bands at 1 k-point): 17 s on 16 vCPUs (AMD EPYC).", "HSE06 single point, 3 runs (cell with vacuum): from 91 s (30 atoms, 9 k-points) to 26 min (60 atoms, 6 k-points) on 16 vCPUs (AMD EPYC), summing to 35 min.", "Together these used 16 vCPU-hours.", "These runs were for 3 cuts of its faces together."]}}